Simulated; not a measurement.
{"what": "Modifying a surface, as before an etch: added HCl, on bare monoclinic WO₃(001)", "coverage": "2 HCl molecules in the cell, which is 1.8 per nm², or 1 for each (1×1) cell of the unreconstructed face", "series": "The coverage changes, through 1, 2, 3, 4 and 6 in the cell.", "method": "Plane-wave PAW DFT in our DFT code, with a smooth cutoff centred on 570 eV, a Γ-centred 2×2 mesh, a dipole correction, and Gaussian smearing of 0.02 eV, extrapolated to zero. Slabs and gases were relaxed in r²SCAN+rVV10. RPBE, rev-vdW-DF2 and HSE06 are single points on the r²SCAN+rVV10 structures and lattice, and of those only rev-vdW-DF2 has dispersion. The cell keeps the untreated lattice, so a modified layer can be strained. Energies have no zero-point, thermal or spin–orbit terms, and none is a barrier. Each slab's energy had a search for lower electronic states, spin-polarised ones included (a lighter one in HSE06). Each gas is the lowest of a few shapes, in each functional's own lowest spin, which needn't be the measured ground state.", "starting_surface": "W₃₂O₉₆, over 108.5 Å². The slab was cut from the bulk crystal, with 4 layers of octahedra, of which the lowest 2 are held. Half of the outer W keep their upright O. Its back is bare and relaxed. The crystal's relaxed lattice is up to 2.5% from the measured one (Acta Cryst. B 25, 1420), and the slab's W planes lie 3 to 4% further apart than in that relaxed crystal.", "search": "Basin hopping with short anneals, on the learned potentials PET-MAD-XS and PET-MAD-S (1.6), which have no spin, tried 4,849 structures, with the added atoms on the surface, in its bonds and beneath it. The lowest structures with other added elements were also tried here, first on a learned potential. The structure shown was missed by this coverage's own search, and made from the lowest with another element in the added one's place. The surface's own atoms could move, but none was added or lost. A structure didn't count if a molecule had come off (but for a hydride that hydrogen bonds hold), if two like added atoms had bonded, if one lay among the held atoms, or if it stood over 6 Å above the starting top. DFT calculated 17 of them and relaxed 16, with PET-MAD-S choosing the optimiser's steps. The lowest in this cell needn't be the real surface's form, nor one that it can reach.", "known_errors": "This surface's values haven't been checked against measurements. On elemental metals, r²SCAN+rVV10 overbound 14 measured adatoms by a mean 12% of their bonds (0.41 eV), and RPBE erred by 5%. Against nine measured enthalpies of reactions among main-group gases, the bare electronic energies were off by a mean 2% (0.16 eV) in r²SCAN+rVV10, 8% in RPBE, 5% in rev-vdW-DF2 and 2% in HSE06. Against four of tungsten's fluorides, which also lack spin–orbit coupling, r²SCAN+rVV10 overbound by a mean 7% (0.9 eV). Removal energies haven't been checked against measurements, and aren't etch rates. They can jump by several eV between coverages, with how well the hole heals. Of about 1,600 whose remaining atoms another calculation also reached, a fifth were over 10% lower with the rest in its lowest known form. RPBE's removal energies can be far below the others'. In one test each on Si, TiN and HfO₂, relaxing the slabs in RPBE at its own volume raised them by 1, 5 and 19% (up to 0.65 eV), which closed under a fifth of that difference. A second search, twice as hard and from another seed, ended over 0.05 eV a cell above or below the first in 3 of 78 plain overlayers, and in 33 of 76 rebuilt layers. Those 33 differed by a median 3% of the mean reaction energy (0.04 eV), and four by over 10%. On the same structures and one k-point, VASP differed from our DFT code by a mean 0.7% in both 173 reaction energies (0.01 eV) and 100 removal energies (0.03 eV).", "lowest_structure_in_r²SCAN+rVV10": "The added atoms lie on the surface, and break none of its back bonds. Still whole: 0 of the 2 HCl. Formed, and still on the surface: 1 H₂O (1 bonded to an atom of the surface).", "reaction_energies_eV (negative is downhill)": [{"reaction": "HCl(g) → HCl(surface, split or whole)", "mean_from_the_starting_surface": {"r²SCAN+rVV10": -0.92, "RPBE": 0.04, "rev-vdW-DF2": -0.75, "HSE06": -0.44}, "methods_on_its_sign": "they disagree, though the two with dispersion agree", "mean_from_1_to_2_in_the_cell": {"r²SCAN+rVV10": -1.13, "RPBE": -0.18, "rev-vdW-DF2": -0.95, "HSE06": -0.65}}], "taking_off_an_atom": {"about": "The energy to take one atom of the surface into the gas, alone or with ligands from within 5 Å. PET-MAD-S ranked up to 12 unlike atoms that have enough within that reach, mostly with only their own and the nearest others, and DFT relaxed what the easiest of those left behind. That had no further search, so each value is an upper bound on its reaction's energy in this cell. A lone atom was taken from a modified site. Bonds and moves are net changes, since a like atom can drop into the hole. Only these products were tried.", "from_this_surface": [{"leaves_as": "WO₂Cl₂(g)", "its_unpaired_electrons_in_r²SCAN+rVV10": 0, "energy_eV": {"r²SCAN+rVV10": 4.45, "RPBE": 1.21, "rev-vdW-DF2": 3.8, "HSE06": 2.85}, "methods_on_the_sign": "they agree", "bonds_cut": {"W–O": 5, "W–Cl": 1}, "its_ligands": "It had 3 of its 4 ligands, and took 1 from other atoms.", "atoms_tried": 2, "largest_move_of_the_rest_Å": 1.07}, {"leaves_as": "H₂O(g)", "its_unpaired_electrons_in_r²SCAN+rVV10": 0, "energy_eV": {"r²SCAN+rVV10": 1.42, "RPBE": 0.51, "rev-vdW-DF2": 1.23, "HSE06": 0.99}, "methods_on_the_sign": "they agree", "bonds_cut": {"W–O": 1}, "its_ligands": "It had 2 of its 2 ligands already.", "atoms_tried": 9, "largest_move_of_the_rest_Å": 0.36}]}, "the_modified_layer": {"about": "All in r²SCAN+rVV10, as means over each group. For the surface's own atoms, two numbers are the values before and after the modification. Bonds are judged by distance. A back bond joins two of the starting surface's atoms, other than H and terminal groups, and counts as broken once it's 25% longer or another atom has gone into it. ICOHP (more negative for a stronger covalent bond, and not a bond energy) and the bond order ICOBI come from our DFT code's own, still provisional projection, and compare only between bonds of the same elements. Bader's charges are left out where their basins are in doubt. Löwdin's depend on the projection, and show only trends.", "added_atoms": [{"atoms": "2 Cl, bonded to 1 W", "height_over_those_Å": 2.29, "Bader_charge_e": -0.5, "Löwdin_charge_e": -0.28, "Cl–W": {"length_Å": 2.329, "range_Å": [2.26, 2.39], "ICOHP_eV": -4.85, "ICOBI": 0.82}}, {"atoms": "2 H, bonded to 1 O", "height_over_those_Å": 0.27, "Bader_charge_e": 0.64, "Löwdin_charge_e": 0.43, "H–O": {"length_Å": 0.978, "ICOHP_eV": -9.16, "ICOBI": 0.74}}], "lowest_and_highest_added_atom_over_the_starting_top_Å": [0.02, 0.24], "mean_distance_to_the_nearest_like_added_atom_Å": {"H": 1.56, "Cl": 4.13}, "the_surface's_atoms": [{"atoms": "1 O, bonded to 2 H of the added atoms", "rise_Å": -0.24, "Bader_charge_e": [-0.79, -1.22], "change_of_Löwdin_charge_e": -0.26}, {"atoms": "2 W, bonded to 1 Cl of the added atoms", "rise_Å": -0.13, "Bader_charge_e": [3.12, 3.1], "change_of_Löwdin_charge_e": -0.1, "back_bonds_an_atom": {"before": 5.0, "kept": 5.0}, "kept_back_bonds": {"to": "O", "length_Å": [1.929, 1.908], "ICOHP_eV": [-6.62, -6.86], "ICOBI": [0.837, 0.88]}}], "broken_back_bonds_in_the_cell": 0}, "levels_eV": {"about": "The edges are the highest filled and lowest empty levels on the mesh, from the vacuum over the top face. The whole slab's are often states of its untreated back, so the upper half's take only levels with a third or more of their weight above about the starting slab's middle, and can jump by 1 eV or more as a level crosses that share. They are a thin slab's, which may be surface states, and aren't the bulk's ionisation energy or electron affinity.", "edges": {"r²SCAN+rVV10": {"before": {"whole_slab": [-8.25, -6.91], "upper_half": [-8.25, -6.83]}, "after": {"whole_slab": [-7.75, -6.95], "upper_half": [-7.75, -6.37]}}, "HSE06": {"before": {"whole_slab": [-9.0, -6.79], "upper_half": [-9.0, -6.71]}, "after": {"whole_slab": [-8.36, -6.84], "upper_half": [-8.36, -6.22]}}}, "rise_of_the_vacuum_level_over_the_held_atoms'_potential": {"r²SCAN+rVV10": 0.04, "RPBE": 0.05, "rev-vdW-DF2": 0.01, "HSE06": 0.04}}, "other_structures": {"others_that_r²SCAN+rVV10_relaxed_to_within_0.01_to_0.2_eV_a_cell": 1, "some_with_other_sites_or_bonds (which needn't be the next lowest)": [{"r²SCAN+rVV10_energy_above_this_one_eV_a_cell": 0.47, "added_atoms": "1 Cl bonded to 1 H and 1 W; 1 Cl bonded to 1 W; 1 H bonded to 1 Cl; 1 H bonded to 1 O. Broken bonds of the surface's own: 0."}, {"r²SCAN+rVV10_energy_above_this_one_eV_a_cell": 0.93, "added_atoms": "2 Cl bonded to 1 W; 2 H bonded to 1 O. Broken bonds of the surface's own: 1."}]}, "structure": {"about": "Relaxed in r²SCAN+rVV10, in Cartesian Å, and without its 98 deepest atoms.", "cell": [[10.416, 0.0, 0.0], [-0.042, 10.416, 0.0], [0.0, 0.0, 35.0]], "added": ["Cl 6.45 8.58 18.08", "H 10.24 2.08 17.88", "H 8.68 1.98 17.87", "Cl 9.74 6.10 17.86"], "others": ["O 1.59 8.40 17.77", "O 1.24 3.33 17.67", "O 7.11 3.10 17.66", "O 9.50 1.51 17.61", "O 2.86 10.20 16.13", "W 1.61 8.77 16.13", "O 2.83 5.02 16.13", "O 5.34 4.67 16.11", "W 1.78 3.51 16.06", "O 3.20 2.31 16.05", "W 6.87 3.56 16.03", "O 0.13 9.90 16.01", "O 7.94 10.26 16.00", "W 6.98 8.75 15.89", "O 8.01 4.97 15.88", "O 8.35 7.63 15.86", "O 3.16 7.54 15.65", "O 5.68 2.02 15.54", "O 5.34 9.82 15.51", "O 5.76 7.19 15.50", "W 9.61 6.04 15.47", "O 0.56 7.29 15.44", "O 0.26 4.57 15.40", "W 4.28 6.13 15.40", "W 9.55 1.00 15.39", "O 0.62 2.01 15.38", "W 4.28 0.86 15.36", "O 8.32 2.37 15.36", "O 7.13 8.82 13.85", "O 1.71 9.13 13.84"]}, "run_times": ["r²SCAN+rVV10 relaxation of the starting surface in our DFT code, with other functionals' single points (128 atoms): 674 s on 16 vCPUs (AMD EPYC).", "r²SCAN+rVV10 relaxations of a gas in our DFT code, with other functionals' single points, 3 runs (2 to 5 atoms): 291 to 800 s each on 8 vCPUs (AMD EPYC, Intel Xeon).", "relaxations with the treatment undone, on the learned potential PET-MAD-S (1.6): 70 s on 16 vCPUs (Intel Xeon 6975P-C).", "HSE06 single points in our DFT code, from r²SCAN+rVV10's states, 2 runs (128 to 132 atoms): 51 to 124 s each on one H100.", "basin hopping on the learned potentials PET-MAD-XS and PET-MAD-S (1.6), 2 runs (132 atoms): 1,142 to 1,372 s each on 16 vCPUs (AMD EPYC).", "r²SCAN+rVV10 relaxations of a coverage's candidates in our DFT code, with other functionals' single points, 2 runs (132 atoms): 2,426 to 13,023 s each on 16 vCPUs (AMD EPYC 9755, Intel Xeon).", "relaxations with a learned potential, and not DFT, 3 runs (132 atoms): 3 s each on one shared H100.", "r²SCAN+rVV10 relaxations of the surfaces that products leave behind, in our DFT code, with other functionals' single points (129 atoms): 3,822 s on 16 vCPUs (AMD EPYC 9755)."]}